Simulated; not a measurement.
{"formula": "WRu3", "space_group": "I4/mmm", "property": "electric field gradients and quadrupole couplings", "method": {"name": "r²SCAN", "program": "dft", "known_error": "In our tests on 74 crystals, 83 quadrupole couplings of various elements lay typically 10% from the measured ones, and within 25% four times in five, though small ones can be far off."}, "notes": ["The gradients are for atoms at rest. Vzz is the tensor's principal value of largest size. A coupling is the size of eQVzz/h, for the isotope's tabulated quadrupole moment Q (Stone, IAEA, INDC(NDS)-0833, 2021). A site's number counts its element's sites in the structure's order.", "Spin–orbit coupling is left out, which can move the gradients at and beside W. In our tests it moved some heavy elements' by next to nothing, and Bi's in Bi₂Se₃ by over half.", "We haven't compared a gradient at W with measurement, so the known error doesn't cover it."], "caution": "Some of these results are doubtful; see the notes after them.", "values": {"sites": {"W": {"Vzz_1e21_V_per_m2": -4.69, "asymmetry": 0.0}, "Ru1": {"Vzz_1e21_V_per_m2": -3.31, "asymmetry": 0.0, "Vzz_axis": "along c", "isotope": "101Ru", "quadrupole_coupling_size_MHz": 36.8, "highest_NQR_line_MHz": 11.0}, "Ru2": {"Vzz_1e21_V_per_m2": 0.11, "asymmetry": 0.0, "Vzz_axis": "along c", "isotope": "101Ru", "quadrupole_coupling_size_MHz": 1.24, "highest_NQR_line_MHz": 0.373}}}, "structure": {"cell": {"a": 3.829, "c": 7.698}, "sites": [["W", "2a", 0, 0, 0], ["Ru", "2b", 0, 0, 0.5], ["Ru", "4d", 0, 0.5, 0.25]], "relaxed_in": "r²SCAN", "starting_structure": "a calculated one from the Open Quantum Materials Database"}, "ground_state": {"method": "r²SCAN", "program": "dft", "energy_above_hull_meV_per_atom": 80, "magnetic_order": "none"}, "notes_on_the_results": {"notes": ["At Ru2, a coarser mesh of k-points changes the gradient by 22%.", "By Löwdin's projections, Ru1's d orbitals hold 7.23 electrons, and dxy + dx²−y² − (dxz + dyz)/2 − dz² is −0.03, with z along the axis of Vzz; Ru2's d orbitals hold 7.24 electrons, and dxy + dx²−y² − (dxz + dyz)/2 − dz² is −0.03, with z along the axis of Vzz. These counts move charge from anions to cations, so they compare only between sites with like neighbours, and to about 0.03 electron. A positive imbalance makes Vzz more positive, but uneven p orbitals, which aren't counted, often outweigh it.", "At W, a coarser mesh of k-points may change the gradient by up to a quarter, or by 0.04 × 10²¹ V/m² where it is small.", "The remaining notes are on the crystal's structure and ground state.", "The crystal lies 80 meV per atom above another structure of this formula, one from the Materials Project in space group P6_3/mmc."]}, "run_times": {"this_property": ["r²SCAN single point with electric field gradients (4 atoms, 18,000 k-points): 17 s on 16 vCPUs (AMD EPYC).", "r²SCAN single point with electric field gradients (4 atoms, 6,615 k-points): 20 s on 4 vCPUs (AMD EPYC).", "r²SCAN single point (4 atoms, 3,456 k-points): 20 s on 4 vCPUs (AMD EPYC).", "Together these used 7.2 vCPU-minutes."]}}